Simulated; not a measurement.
{"formula": "CsRb2LiO2", "space_group": "Pnnm", "property": "relaxed structure and formation energy", "method": {"name": "r²SCAN+rVV10", "program": "dft"}, "notes": ["A learned potential took the relaxation's first steps, and DFT finished it. No distortion of lower symmetry was looked for, except any that an order of spins or orbitals brings, so the crystal may be unstable against one.", "The hull is built from a list of measured and predicted phases of these elements, in the same method. Most of those were relaxed by a learned potential and then loosely by DFT, which in a few left the potential's cell as it was.", "The formation energy is relative to bcc Cs, bcc Rb, bcc Li and O₂ molecules.", "Our list of phases has no other structure of this formula, so none was compared.", "The gap in r²SCAN+rVV10 is typically 20 to 30% too narrow, by our tests."], "structure": {"cell": {"a": 4.971, "b": 12.259, "c": 4.587}, "sites": [["Cs", "2a", 0, 0, 0], ["Rb", "4g", 0.3559, 0.257, 0], ["Li", "2c", 0, 0.5, 0], ["O", "4g", 0.1606, 0.6277, 0]], "relaxed_in": "r²SCAN+rVV10", "before_relaxation": {"source": "a calculated one from the Alexandria database", "space_group": "Pnnm", "cell": {"a": 5.138, "b": 12.499, "c": 4.712}, "sites": [["Cs", "2a", 0, 0, 0], ["Rb", "4g", 0.3667, 0.2545, 0], ["Li", "2c", 0, 0.5, 0], ["O", "4g", 0.1584, 0.6284, 0]]}}, "values": {"formation_energy_eV_per_atom": -1.312, "energy_above_hull_meV_per_atom": 52, "cohesive_energy_eV_per_atom": 2.94, "band_gap_eV": 2.22, "gap_is_direct": false, "least_direct_gap_eV": 2.37, "density_g_per_cm3": 4.07, "volume_Å3_per_atom": 23.29, "magnetic_order": "none", "dimensions_of_bonding": 3, "is_polar": false, "nearest_neighbours_Å": {"Li–O": 1.76, "Rb–O": 2.79, "Cs–O": 3.25}, "neighbours": {"Cs": "4 O at 3.25 Å [CsO₄ square]", "Rb": "4 O (3 at 2.79 and 1 at 2.93 Å) [RbO₄ tetrahedron, angles 104 to 121°]", "Li": "2 O at 1.76 Å (180° apart)", "O": "1 Li at 1.76 Å, 4 Rb (3 at 2.79 and 1 at 2.93 Å) and 2 Cs at 3.25 Å"}, "shortest_distances_of_other_pairs_Å": {"Cs–Li": 3.38, "Rb–Rb": 3.39, "Rb–Li": 3.46, "Cs–Rb": 3.61}, "lowest_mixture_of_other_formulas": [{"formula": "RbLiO", "space_group": "Cmce", "share_of_atoms": 0.5, "formation_energy_eV_per_atom": -1.569, "structure_is_by_analogy": true}, {"formula": "Cs2O", "space_group": "R-3m", "share_of_atoms": 0.25, "formation_energy_eV_per_atom": -1.195, "structure_is_from": "the Materials Project"}, {"formula": "Rb2O", "space_group": "Fm-3m", "share_of_atoms": 0.25, "formation_energy_eV_per_atom": -1.123, "structure_is_from": "the Materials Project"}], "energy_above_that_mixture_meV_per_atom": 52}, "notes_on_the_results": {"notes": ["The RbLiO in the mixture lies 6 meV per atom below a measured form, which is in space group Pnma (COD 1539138).", "No moments survive from a start with parallel spins.", "The band gap is indirect, from a point near k = (0.18, 0, 0.27) to Γ. The least direct gap lies at Γ. Here k is in the reciprocal axes of the conventional cell."], "on_the_method": {"known_error": "On compounds with a large volume per atom in our tests, it missed measured formation enthalpies by 0.06 eV per atom and volumes by 1.7% on average. Its competing phases and elements may have used any of our builds. Put on one zero, their energies agreed within 0.13 meV per atom in nine of ten, but about one magnetic run in fifty ended in another state."}}, "run_times": {"relaxation_and_ground_state": ["The learned potential PET-MAD, first guess at the structure, which DFT may not use (12 atoms): 11 s on 4 vCPUs (AMD EPYC).", "r²SCAN+rVV10 single point, 2 runs (12 atoms): 20 s (32 k-points, spin-polarised) and 33 s (128 k-points) on 4 vCPUs (Intel Xeon).", "r²SCAN+rVV10 relaxation (12 atoms, 32 k-points, 5 steps): 22 s on 4 vCPUs (Intel Xeon).", "r²SCAN+rVV10 single point with band energies (12 atoms, 32 k-points, bands at 70 k-points): 10 s on 16 vCPUs (Intel Xeon).", "r²SCAN+rVV10 single point with band energies (12 atoms, 32 k-points, bands at 14 k-points): 11 s on 4 vCPUs (Intel Xeon).", "Together these used 9.1 vCPU-minutes."]}}